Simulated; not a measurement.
{"formula": "Hf2PdPtSn2", "space_group": "Pm", "property": "Mössbauer parameters", "of": {"nucleus": "119Sn"}, "method": {"name": "r²SCAN", "program": "dft", "known_error": "In our tests its isomer shifts missed 27 measured ones by 0.12 mm/s on average, and its splittings were typically a quarter off, and too large for tin(II)."}, "notes": ["The parameters are for atoms at rest. Velocities are for the γ ray of 23.87 keV. The splitting has the sign of eQVzz, for the excited level's tabulated quadrupole moment Q of −132 mb (Stone, IAEA, INDC(NDS)-0833, 2021). A site's number counts its element's sites in the structure's order.", "The isomer shift is against CaSnO₃ or SnO₂, from the density at the nucleus by a straight line that is fitted to the measured shifts of 27 sites. How well it ranks similar crystals hasn't been tested.", "Spin–orbit coupling is left out, which can move the gradients at and beside Hf, Pt and Sn. In our tests it moved some heavy elements' by next to nothing, and Bi's in Bi₂Se₃ by over half.", "Where the asymmetry is near 1, the signs and Vzz's axis say little.", "The remaining notes are on the crystal's structure and ground state.", "In an intermetallic compound, boride, carbide or silicide of a transition metal, the gap in r²SCAN can be too wide as well as too narrow."], "structure": {"cell": {"a": 7.759, "b": 4.479, "c": 14.855, "beta": 100.01}, "sites": [["Hf", "1a", 0, 0, 0], ["Hf", "1a", 0.2494, 0, 0.7495], ["Hf", "1a", 0.4985, 0, 0.4989], ["Hf", "1a", 0.7491, 0, 0.2496], ["Hf", "1b", 0.2476, 0.5, 0.2489], ["Hf", "1b", 0.4968, 0.5, 0.9987], ["Hf", "1b", 0.7471, 0.5, 0.7489], ["Hf", "1b", 0.9978, 0.5, 0.4989], ["Pd", "1a", 0.4358, 0, 0.3113], ["Pd", "1a", 0.6857, 0, 0.0618], ["Pd", "1a", 0.9357, 0, 0.8118], ["Pd", "1b", 0.9357, 0.5, 0.3115], ["Pt", "1a", 0.186, 0, 0.5619], ["Pt", "1b", 0.1862, 0.5, 0.062], ["Pt", "1b", 0.4358, 0.5, 0.8115], ["Pt", "1b", 0.6855, 0.5, 0.5617], ["Sn", "1a", 0.123, 0, 0.3729], ["Sn", "1a", 0.3764, 0, 0.1252], ["Sn", "1a", 0.6264, 0, 0.8754], ["Sn", "1a", 0.8739, 0, 0.6254], ["Sn", "1b", 0.1203, 0.5, 0.8734], ["Sn", "1b", 0.3728, 0.5, 0.6239], ["Sn", "1b", 0.6226, 0.5, 0.3727], ["Sn", "1b", 0.8708, 0.5, 0.1245]], "relaxed_in": "r²SCAN", "starting_structure": "a calculated one from the Open Quantum Materials Database"}, "values": {"sites": {"Sn1": {"isomer_shift_mm_per_s": 1.47, "quadrupole_splitting_mm_per_s": -0.19, "Vzz_1e21_V_per_m2": 2.3, "asymmetry": 0.13, "Vzz_axis": "towards a neighbouring Pt"}, "Sn2": {"isomer_shift_mm_per_s": 1.46, "quadrupole_splitting_mm_per_s": -0.26, "Vzz_1e21_V_per_m2": 2.78, "asymmetry": 0.91, "Vzz_axis": "along b"}, "Sn3": {"isomer_shift_mm_per_s": 1.46, "quadrupole_splitting_mm_per_s": 0.26, "Vzz_1e21_V_per_m2": -2.87, "asymmetry": 0.84, "Vzz_axis": "at 34° to its shortest bond (to Pd)"}, "Sn4": {"isomer_shift_mm_per_s": 1.44, "quadrupole_splitting_mm_per_s": 0.2, "Vzz_1e21_V_per_m2": -2.38, "asymmetry": 0.04, "Vzz_axis": "towards a neighbouring Pd"}, "Sn5": {"isomer_shift_mm_per_s": 1.46, "quadrupole_splitting_mm_per_s": 0.27, "Vzz_1e21_V_per_m2": 2.84, "asymmetry": 0.98}, "Sn6": {"isomer_shift_mm_per_s": 1.43, "quadrupole_splitting_mm_per_s": -0.03, "Vzz_1e21_V_per_m2": 0.4, "asymmetry": 0.11, "Vzz_axis": "at 40° to its shortest bond (to Pt)"}, "Sn7": {"isomer_shift_mm_per_s": 1.47, "quadrupole_splitting_mm_per_s": -0.2, "Vzz_1e21_V_per_m2": 2.41, "asymmetry": 0.13, "Vzz_axis": "towards a neighbouring Pt"}, "Sn8": {"isomer_shift_mm_per_s": 1.47, "quadrupole_splitting_mm_per_s": -0.23, "Vzz_1e21_V_per_m2": 2.69, "asymmetry": 0.23, "Vzz_axis": "towards a neighbouring Pt"}}, "mean_isomer_shift_mm_per_s": 1.46}, "ground_state": {"method": "r²SCAN", "program": "dft", "energy_above_hull_meV_per_atom": 1, "magnetic_order": "none"}, "notes_on_the_results": {"notes": ["At Sn5 the asymmetry is so near 1 that the quadrupole splitting and Vzz have no sign.", "By Löwdin's projections, Sn2's valence shell holds 1.34 s and 3.16 p electrons, of which the p orbital along the axis of Vzz holds 1.03 electrons, and the two across it 1.06 each on average; Sn3's valence shell holds 1.35 s and 3.17 p electrons, of which the p orbital along the axis of Vzz holds 1.08 electrons, and the two across it 1.05 each on average; Sn5's valence shell holds 1.35 s and 3.17 p electrons, of which the p orbital along the axis of Vzz holds 1.04 electrons, and the two across it 1.07 each on average. These counts move charge from anions to cations, so they compare only between sites with like neighbours, and to about 0.03 electron. In our tests an imbalance of under 0.2 electron followed the gradient poorly. In a few test crystals an s electron was worth about +3.6 mm/s of shift, and a p electron −0.4."]}, "run_times": {"this_property": ["r²SCAN single point with electric field gradients (24 atoms, 84 k-points): 42 s on 16 vCPUs (AMD EPYC).", "r²SCAN single point (24 atoms, 84 k-points): 79 s on 16 vCPUs (AMD EPYC).", "Together these used 32 vCPU-minutes."]}}